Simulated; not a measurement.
{"fragment": "N2H4", "formula": "H4N2", "covered_by": "CO*, 8 in the cell, or 7.1 a nm²", "face": "Mo(110)", "about": "Part of a network of reactions for the thermal atomic layer deposition of Mo on itself. The slab was cut from the crystal at rev-vdW-DF2's lattice (a = 3.149 Å), and is 6.7 Å thick, with its lowest 50% of atoms held. In rev-vdW-DF2's tests of this slab with Cl, CO and an adatom, a finer k-mesh than the energies' moved an energy of adsorption by up to 0.03 eV (1.5%), a wider cell (where the site was the same) by 0.02 eV (0.8%), and more held layers by 0.02 eV (0.9%), where the percentages are of those energies' mean size. ", "method": "Plane-wave PAW DFT in our DFT code. rev-vdW-DF2 made the structures and vibrations, from starts that learned potentials proposed, and r²SCAN+rVV10, optB88-vdW and RPBE are single points on those structures. optB88-vdW is close kin to rev-vdW-DF2, so their agreement shows little. RPBE has no dispersion, so it binds large fragments too weakly, to the slab and to each other. A star marks what is adsorbed. Energies are electronic, with no zero-point energy unless they say so. PET-MAD ran with D3 dispersion. The slab is Mo64, with its lowest 32 atoms held, in a cell of 1.12 nm² by 22.5 Å, with a dipole correction. Its k-mesh is 2×2 shifted for structures and 3×3 for energies, which are extrapolated from a Gaussian smearing of 0.2 eV. Each energy had a search for lower electronic states. rev-vdW-DF2's also tested for a magnet, and the other methods have spin only where it found one. In a bond or a structure the slab's atoms are marked (s) and the layer's (l), and z is from the slab's highest atom under the layer alone. Atoms count as bonded within 1.22 times the sum of their covalent radii plus 0.1 Å, and hollows of different stacking aren't told apart. Wavenumbers are with the slab held still, so by the reduced mass the stretch of a bond to one of its atoms is too low, by up to about half where that atom is much the lighter. The layer is held still too, so the stretch of a heavy atom's bond to one of its light atoms can be several times too low. The layer's copies are spectators, and whatever the equation names is added to them. Every structure has that same count, which stay whole on the slab but are arranged anew, and its energy is taken against the layer alone, as its own search arranged it, which needn't be the lowest way. What is added can squeeze the spectators into the rest of a small cell, which can cost more than on a wide face at this coverage. Only a metal atom that is added, bare or in a complex, may bond to spectators, and not if one of its ligands is their like. Any other bond to one counts as another species, and so as another step. Whether such a layer would form, or last at a process's temperature, isn't tested here.", "the_layer_alone_in_rev-vdW-DF2": {"copies_by_their_bonds": {"C to 3 Mo": 8}}, "known_errors": ["Against 9 binding energies of H, O and small molecules on Ru, Rh and Ir, derived from measurements, the mean absolute error was 0.33 eV (29% of the mean size) in rev-vdW-DF2, 0.49 (43%) in r²SCAN+rVV10, 0.33 (29%) in optB88-vdW and 0.29 (25%) in RPBE. In rev-vdW-DF2, all of them were too strong. RPBE's error is mostly that of NH₃ and two alkanes, which it binds too weakly or not at all. In rev-vdW-DF2, 7 differences between them of over 0.2 eV (0.61 on average) were 25% off, and 100% had the right sign. So rev-vdW-DF2 missed our pass mark (0.2 eV and 25%, with differences under 50% off and 85% right in sign). Trends between faces are barely tested. No measured case had a halogen, a precursor or a large ligand, or was on Mo or a compound.", "That check is of clean faces. Among spectators only two values were checked, water's binding among O on Ru and CO's barrier to burning among O on Rh (with 0.44 of a layer, against the measured 0.5), and the mean absolute error was 0.18 eV (20% of the mean size) in rev-vdW-DF2, 0.33 (37%) in r²SCAN+rVV10, 0.18 (21%) in optB88-vdW and 0.27 (30%) in RPBE. These are too few for a pass.", "A lower arrangement may exist. A fragment that is no step's reactant has seldom had such a start.", "Of 161 random states and tops on covered faces, a search twice as long from another seed found one lower by over 0.1 eV for 29 (18%), by 1.12 eV at most, and only a higher one for 25. It found one for 1 of the 2 that had none.", "In 14 random cases with no spin in the narrower cells, VASP's r²SCAN+rVV10 gave the saddles' heights over their two ends within 0.008 eV of this program's on average (1.0% of their mean size), and 0.04 eV at worst."], "search": "The learned potential PET-MAD relaxed 72 starts, and then 32 changes to the lowest. Another learned potential relaxed the lowest again. DFT relaxed 5 of the proposed structures.", "reaction": "N2H4(g) → N2H4*", "its_energy_eV": {"covered": {"rev-vdW-DF2": -2.3, "r²SCAN+rVV10": -2.55, "optB88-vdW": -2.34, "RPBE": -1.11, "range": "1.44 eV, 69% of their mean size (0.25 eV without RPBE)", "signs": "agree"}, "clean": {"rev-vdW-DF2": -1.73, "r²SCAN+rVV10": -1.88, "optB88-vdW": -1.71, "RPBE": -0.91}}, "rise_from_the_clean_face_eV": {"rev-vdW-DF2": -0.56, "r²SCAN+rVV10": -0.68, "optB88-vdW": -0.63, "RPBE": -0.2, "range": "0.48 eV, 93% of their mean size (0.12 eV without RPBE)", "signs": "agree"}, "in_rev-vdW-DF2": {"bonded": "N to 1 Mo (×2)", "bonded_on_the_clean_face": "N to 1 Mo (×2)", "bonds_to_the_slab_Å": {"N1–Mo(s)": [2.31], "N4–Mo(s)": [2.27]}, "own_bonds_Å": {"N1–H2": 1.03, "N1–H3": 1.03, "N1–N4": 1.47, "N4–H5": 1.03, "N4–H6": 1.03}, "bader_charge_e": 0.22, "bader_charges_e": {"N1": -0.72, "H2": 0.42, "H3": 0.42, "N4": -0.75, "H5": 0.44, "H6": 0.43}, "work_function_eV": {"the_layer_alone": 6.35, "with_it": 5.42}, "wavenumbers_cm-1": "154 173 202 327 402 501 599 942 1133 1145 1166 1367 1547 1570 3222 3302 3306 3384", "to_the_nearest_spectators_Å": ["H5–O(l) 2.12", "H6–O(l) 2.20", "H3–C(l) 2.50"], "structure_Å": "N1 0.00 0.00 2.16; H2 0.88 -0.10 2.68; H3 -0.72 -0.53 2.67; N4 -0.40 1.41 2.12; H5 0.35 1.97 2.56; H6 -1.28 1.55 2.64; Mo(s) 0.26 -0.68 -0.03; Mo(s) -0.62 1.85 -0.10; O(l) 2.34 2.64 2.32; O(l) -3.13 2.63 2.14; C(l) -3.05 -0.43 1.77"}, "run_times": ["a search for a fragment's layers with the learned potential PET-MAD (104 atoms): 2,762 s on 16 vCPUs (AMD EPYC).", "anneals by molecular dynamics, and relaxations with a learned potential, and not DFT (80 atoms): 121 s on one shared H100.", "relaxations with a learned potential, and not DFT, 2 runs (80 to 86 atoms): 1 to 2 s each on one shared H100.", "rev-vdW-DF2 relaxation of a slab in our DFT code, 9 runs (80 to 86 atoms): 62 to 756 s each on 16 vCPUs (AMD EPYC, Intel Xeon).", "rev-vdW-DF2 single point on a slab in our DFT code, with a search for lower electronic states, 3 runs (80 to 86 atoms): 67 to 429 s each on 16 vCPUs (AMD EPYC, Intel Xeon).", "a search for a fragment's poses with the learned potential PET-MAD (70 atoms): 176 s on 16 vCPUs (AMD EPYC).", "a search for a fragment's poses among spectators with the learned potential PET-MAD (86 atoms): 462 s on 16 vCPUs (AMD EPYC).", "r²SCAN+rVV10 single point on a slab in our DFT code, with a search for lower electronic states, 2 runs (80 to 86 atoms): 118 to 152 s each on 16 vCPUs (AMD EPYC).", "optB88-vdW single point on a slab in our DFT code, with a search for lower electronic states, 2 runs (80 to 86 atoms): 43 to 118 s each on 16 vCPUs (AMD EPYC, Intel Xeon).", "RPBE single point on a slab in our DFT code, with a search for lower electronic states, 2 runs (80 to 86 atoms): 37 to 92 s each on 16 vCPUs (AMD EPYC, Intel Xeon).", "rev-vdW-DF2 force constants of an adsorbate by finite differences in our DFT code (86 atoms): 1,300 s on 16 vCPUs (Intel Xeon)."]}